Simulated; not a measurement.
{"film": "amorphous In–Ga–Zn oxide (In:Ga:Zn = 2:3:1)", "defect": "one added H", "method": "Plane-wave PAW DFT in VASP 6.6.1, with the potentials In_d, Ga_d_GW, Zn, O and H, at 450 eV, in a periodic amorphous cell of about 72 metal atoms, made self-consistent at the one k-point (¼, ¼, ¼). Each run begins with a rough one in PBEsol, which in a charged cell gives a BRMIX warning, as it starts from neutral atoms. Every run is a single point at a structure that r²SCAN relaxed in our DFT code, in a cell that a learned potential had quenched. A defect's structure is a minimum from a search about one site. It needn't be the lowest there, nor its charge the stable one. The cell has one defect for about 100 O, and a uniform background cancels any charge. Its O are matched to the perfect film's by the least movement, which also names any vacant site, and a distance from the defect is from the nearest of that site and its H. r²SCAN and LAK are meta-GGAs, and HSE06 is a screened hybrid. A shift is a core electron's binding energy, as XPS sees it, less its element's mean in the perfect cell. An initial-state shift has no hole, and is that of the depth of r²SCAN's 1s level, for the metals too. A shift with the hole comes from the cost in total energy of taking an electron from one atom's O 1s, In 3d, Ga 2p or Zn 2p shell and out of the cell, while the valence electrons relax, without spin, and the atoms and the other core electrons are held. That cost less the 1s level's depth is set against its mean over eight O, or two atoms of that metal, drawn at random from the perfect cell, and the difference is added to the initial-state shift. A defect's cell is aligned with the perfect one on the levels of the half of the atoms that lie furthest from the defect. The atoms described are any hydroxyl's O, the nearest metal to any H on metal and, where electrons are trapped, the nearby metal or pair of metals whose spheres gain most s electrons in r²SCAN. Beside an H, those must also match the metals that hold the electrons in our DFT code. If that leaves no O or no metal, the most changed one is added, which is that within 4 Å whose 1s level the defect moves most, up or down. In, Ga and Zn count as bonded to O within 2.65, 2.35 and 2.5 Å, and to H within 2.45, 2.2 and 2.25, and H to O within 1.3.", "film's_making": "The film is modelled by 8 cubic, periodic and stoichiometric cells of 174 atoms, with no surface and no hydrogen of their own. A learned potential cooled each from a melt, at 10 K/ps from 1,900 to 700 K, at no pressure. r²SCAN relaxed the cells to zero pressure, though a cube keeps a shear stress of about 1 GPa, and aged them: it put a vacancy (neutral, and +2) or a proton at each O, or a hydride beside each metal atom, relaxed, undid that and relaxed again, and kept any form that was over 0.04 eV lower with no O–O or metal–metal bond. A wider search can still find lower ones. A sputtered or ALD film isn't made so, and its structure may differ.", "known_errors": "An initial-state shift can have the wrong sign beside a defect: in our first 450 or so defects, r²SCAN's hole added 0.4 to 1.0 eV at a hydroxyl, and took 0.3 to 1.0 eV from a metal with trapped electrons, 0.2 ± 0.1 from a hydride's metal and 0.1 ± 0.2 from an O beside a vacancy. Beside a charged defect that was alone, with no free carriers, the shifts would be roughly 0.2 eV higher for each positive charge and lower for each negative one, which can be 100% of them, and that isn't added. The few drawn atoms leave the zero of the shifts with a hole unsure by about 0.04 eV, or 8% of a shift of 0.5 eV. In five defects' cells, a cutoff of 600 eV or four k-points moved r²SCAN's shifts by at most 0.01 eV, or 2% of their mean size. Between gases, such shifts were within about 5% of those of PySCF with all electrons, though each metal had only two or three gases. No larger cell was tried, and no second code has repeated a film.", "lab_check": "Against hydroxyls' measured O 1s shifts in eight crystalline hydroxides and oxyhydroxides, r²SCAN's were 14% (0.16 eV) off on average, mostly too small, which passes our bar of 25%. LAK's and HSE06's were 12% off. In amorphous InGaZnO₄, ZnGa₂O₄ and ZnAl₂O₄, seven separations of O 1s from a metal's line, less the same in that metal's own oxide, were 92% (0.23 eV) off in r²SCAN, which misses that bar, though the sources themselves scatter by 0.1 to 0.3 eV. The shifts of metal–metal bonds in GaSe and InSe had the right sign and were 33% too small, but are too few for a test. No shift at a vacancy or a hydride was checked.", "series": "XPS shifts: added H atoms in amorphous In–Ga–Zn oxide (In:Ga:Zn = 2:3:1)", "cell": {"name": "cell 5, site 98", "atoms_with_no_defect": "In24 Ga36 Zn12 O102", "side_Å": 12.95, "film's_density_g/cm³": 5.81}, "charge": "−1", "hydrogen_is": "a hydroxyl", "atoms_within_4_Å_of_the_defect_or_described_below,_by_their_numbers_in_this_cell,_xyz_in_Å": "H 174: 0.00 0.00 0.00; O 155: -0.02 -0.99 0.03; O 98: -0.06 1.81 0.02; O 148: 2.07 0.36 1.06; In 23: -1.80 -1.48 -1.21; In 22: 2.13 -1.58 0.17; In 3: 0.48 1.72 2.01; In 8: -0.83 -1.78 1.99; O 126: -0.77 0.26 2.75; In 11: 2.03 1.99 -0.59; O 145: -2.54 -1.29 0.87; O 163: -2.45 0.51 -1.67; O 102: 2.56 -0.30 -1.68; In 0: -1.94 2.37 -0.77; O 79: -0.09 -1.64 -2.73; O 118: 1.16 1.87 -2.51; O 165: 1.27 -2.50 1.97; O 82: -0.89 -3.40 -0.92; Zn 67: -2.68 0.93 2.66; Ga 37: 0.50 -3.27 -2.10; Ga 24: 2.12 0.54 -3.27; O 164: -2.99 2.23 1.27", "about_this_form": ["In r²SCAN this form's highest filled level lies over the conduction edge or within 0.3 eV of it, so in a larger cell the band may take its electrons.", "Its H is bonded as at charge +1, and metals nearby trap the two further electrons. Except in Ga-rich films with no In, such forms nearly always lie over their site's form at +1 in HSE06, even with the Fermi level at the conduction edge.", "The film doesn't go back once this defect is undone, so its changes include a lasting rearrangement."], "atoms": [{"line": "O 1s of atom 155", "is": "a hydroxyl's O", "neighbours_(and_how_many_O_each_metal_has)": "In at 2.22 Å (6 O), In at 2.23 Å (6 O), In at 2.27 Å (6 O); H at 0.989 Å", "from_the_defect_Å": 0.99, "in_the_perfect_film": "In at 2.11 Å (6 O), In at 2.20 Å (6 O), In at 2.22 Å (5 O), In at 2.32 Å (6 O)", "moved_from_there_Å": 0.3, "initial-state_shift_in_r²SCAN_eV": 0.16, "of_which_the_change_from_the_perfect_film_eV": 0.6, "shift_with_the_hole_eV": {"r²SCAN": 0.61, "LAK": 0.7, "HSE06": 0.6}}, {"line": "In 3d of atom 11", "is": "a metal with a share of the trapped electrons", "neighbours": "O at 2.12, 2.19, 2.32 and 2.59 Å; nearest metal Ga at 2.76 Å", "from_the_defect_Å": 2.91, "in_the_perfect_film": "O at 2.08, 2.11, 2.13, 2.13, 2.38 and 2.41 Å; nearest metal Ga at 3.05 Å", "moved_from_there_Å": 2.12, "s_electrons_gained_in_r²SCAN": 0.25, "initial-state_shift_in_r²SCAN_eV": 0.0, "of_which_the_change_from_the_perfect_film_eV": -0.01, "shift_with_the_hole_eV": {"r²SCAN": -0.62, "LAK": -0.64, "HSE06": -0.7}}], "other_atoms_within_4_Å": {"columns": "the atom (and its neighbours), its distance from the defect in Å, its initial-state shift in r²SCAN, and the change in that from the perfect film, in eV", "rows": ["O 98 (In3) 1.81 -0.47 0.15", "O 148 (In3Ga) 2.35 -0.44 -0.33", "In 23 (6 O) 2.62 -0.49 -0.07", "In 22 (6 O, was 5 O) 2.66 0.04 -0.35", "In 3 (5 O) 2.68 -0.17 0.01", "In 8 (6 O) 2.80 0.13 0.13", "O 126 (In3Zn) 2.87 0.19 0.13", "O 145 (In2Ga) 2.98 -0.44 -0.16", "O 163 (In2Ga) 3.01 -0.14 0.01", "O 102 (In2Ga2, was InGa2) 3.08 -0.02 0.24", "In 0 (5 O, was 6 O) 3.16 -0.02 -0.05", "O 79 (In2Ga, was In3Ga) 3.18 -0.48 -0.60", "O 118 (InGa2, was InGa2Zn) 3.34 -0.32 -0.63", "O 165 (In4) 3.43 0.26 -0.11", "O 82 (InGa2) 3.63 -0.43 -0.10", "Zn 67 (4 O) 3.89 0.12 0.09", "Ga 37 (4 O) 3.92 -0.17 -0.24", "Ga 24 (4 O, was 5 O) 3.93 0.01 0.05", "O 164 (InGaZn2) 3.94 0.10 0.00"]}, "initial-state_shifts_in_r²SCAN_of_the_cell's_101_O_other_than_a_hydroxyl's": {"mean_change_from_the_perfect_film_of_the_11_within_4_Å_eV": -0.13, "greatest_eV": {"here": 0.85, "at_the_same_sites_in_the_perfect_film": 1.01}, "number_over_+0.8_eV": {"here": 2, "at_the_same_sites_in_the_perfect_film": 2}}, "rough_addition_to_the_shifts_beside_the_defect_if_it_were_alone,_with_no_background_or_free_carriers,_as_a_point_charge_in_the_film's_calculated_static_permittivity_eV": -0.2, "mean_seconds_for_one_hole_on_16_vCPUs,_with_the_last_two_starting_from_r²SCAN's_orbitals": {"the start in PBEsol": 232, "r²SCAN": 410, "LAK": 476, "HSE06": 2282}, "run_times": ["r²SCAN ground state, with core levels and field gradients, in VASP, 2 runs (174 to 175 atoms): 532 to 768 s each on 16 vCPUs (Intel Xeon).", "single points with a core hole in r²SCAN, then LAK, then HSE06, in VASP, 2 runs (175 atoms): 2,563 to 4,237 s each on 16 vCPUs (Intel Xeon).", "LAK ground state, with core levels and field gradients, in VASP (175 atoms): 884 s on 16 vCPUs (AMD EPYC).", "HSE06 ground state, with core levels and field gradients, in VASP (175 atoms): 4,042 s on 16 vCPUs (Intel Xeon)."]}